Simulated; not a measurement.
{"formula": "LaCoAsN", "space_group": "P4/nmm", "property": "surface energy and work function", "of": {"face": "(1 0 1)", "termination": "AsN, with Co at 0.48 Å beneath it as cut"}, "method": {"name": "r²SCAN on a slab", "program": "dft", "known_error": "In our r²SCAN tests on four faces of Fe and Ni, work functions were 0.25 to 1.0 eV too low, and Fe's mean surface energy matched measurement; other magnets' are untested."}, "notes": ["The surface stress is rough: in our test on one face of a metal, it went from 0.8 to 1.9 N/m with the mesh and the thickness.", "The moments are sizes, for each element's outermost atoms, however deep those lie. Each is within a sphere whose radius is about 0.4 of its atom's shortest bond, so a change in that bond at the face changes the value by that alone.", "The cut breaks 11.2 La–As (3.19 Å), 11.2 La–La (3.85 to 3.88 Å), 11.2 La–N (2.76 Å), 5.6 As–N (1.91 Å), 5.6 Co–As (2.28 Å) and 5.6 Co–Co (2.75 Å) bonds per nm², for the two new faces together.", "The slab is bare and stoichiometric. A learned potential (PET-OMat) chose its cut and starting positions, from which r²SCAN relaxed it. A reconstruction may have been missed, and no other thickness was tried.", "The remaining notes are on the crystal's structure and ground state.", "r²SCAN can give a metal moments that are too large, or that the real one lacks, and can choose the wrong order."], "caution": "Some of these results are doubtful; see the notes after them.", "values": {"surface_energy_J_per_m2": 1.16, "work_function_eV": 4.56, "tensile_surface_stress_averaged_over_directions_N_per_m": -0.9, "outer_atoms_move_out_from_slab_middle_A": {"N": -0.55, "As": 0.05}, "moment_within_spheres_of_topmost_atoms_μB": {"Co": 1.46}, "their_moment_within_spheres_in_the_crystal_μB": {"Co": 0.65}}, "structure": {"origin_choice": 2, "cell": {"a": 3.882, "c": 8.372}, "sites": [["La", "2c", 0.25, 0.25, 0.3384], ["Co", "2a", 0.75, 0.25, 0], ["As", "2c", 0.25, 0.25, 0.8564], ["N", "2c", 0.25, 0.25, 0.6277]], "relaxed_in": "r²SCAN", "starting_structure": "a guess, made by putting other elements into another crystal's structure, and relaxing or resizing it with learned potentials", "slab": {"atoms": 24, "thickness_A": 10.6, "surface_cell": {"a": 3.88, "b": 9.23, "gamma": 90.0}}}, "ground_state": {"method": "r²SCAN", "program": "dft", "energy_above_hull_meV_per_atom": 0, "magnetic_order": "ferromagnetic", "kind_of_order_is_decided_in_this_method": false}, "notes_on_the_results": {"notes": ["Those differ slightly, which adds to the error of any difference between the runs, and can by itself fail a check.", "The slab was started in the crystal's magnetic order, and no other was tried, but the spins of some Co atoms near a face turned over.", "Another cut of this face gives 1.4 J/m².", "The remaining notes are on the crystal's structure and ground state.", "The magnetic order is undecided, since the lowest states are too close to rank with confidence."]}, "run_times": {"this_property": ["The learned potential PET-OMat, first guess at the structure, which DFT may not use (8 atoms): 11 s on 4 vCPUs (AMD EPYC).", "The learned potential PET-OMat, screening and relaxations of candidate slabs, 3 runs (at most 96 atoms): from 23 s (1 face) to 3.7 min (13 faces) on 16 vCPUs (AMD EPYC), summing to 4.8 min.", "r²SCAN relaxation in a fixed cell, 3 runs (spin-polarised, cell with vacuum): from 61 s (16 atoms, 100 k-points, 4 steps) to 3.5 min (24 atoms, 40 k-points, 8 steps) on 16 vCPUs (Intel Xeon), summing to 7.9 min.", "r²SCAN single point, 7 runs (spin-polarised): from 28 s (8 atoms, 1,568 k-points) to 2.0 min (24 atoms, 84 k-points, cell with vacuum) on 16 vCPUs (Intel Xeon), summing to 9.2 min.", "r²SCAN relaxation in a fixed cell, with its SCF unconverged (24 atoms, 40 k-points, spin-polarised, cell with vacuum): 9.3 min on 16 vCPUs (Intel Xeon).", "r²SCAN relaxation in a fixed cell (24 atoms, 40 k-points, spin-polarised, cell with vacuum, 10 steps): 48 min on 32 vCPUs (Intel Xeon).", "Together these used 34 vCPU-hours.", "These runs were for 4 cuts of its faces together."]}}